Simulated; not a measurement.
{"formula": "K2Ca(CO3)2", "space_group": "R-3m", "property": "relaxed structure and ground state", "method": {"name": "PBEsol", "program": "dft", "in_general": "The crystal is relaxed with density functional theory in a plane-wave PAW code, using PBEsol, a GGA functional, with spin. DFT starts from a learned potential's guess (PET-MAD or PET-OMat) where that lies near the starting structure, and from the starting structure too where the guess goes far. A few collinear magnetic orders are tried wherever a moment survives, and the relaxation keeps the starting symmetry unless such an order lowers it. All this is at 0 K, for perfectly ordered crystals, without zero-point energy, spin–orbit coupling, a Hubbard U or long-range dispersion forces."}, "values": {"volume_Å3_per_atom": 13.61, "density_g_per_cm3": 2.64, "formation_energy_eV_per_atom": -2.088, "band_gap_eV": 4.42, "least_direct_gap_eV": 4.42, "magnetic_order": "none"}, "structure": {"cell": {"a": 5.364, "c": 18.022}, "sites": [["K", "6c", 0, 0, 0.2094], ["Ca", "3a", 0, 0, 0], ["C", "6c", 0, 0, 0.4123], ["O", "18h", 0.1391, 0.8609, 0.5873]], "relaxed_in": "PBEsol", "starting_structure": "a measured one from the Crystallography Open Database", "before_relaxation": {"space_group": "R-3m", "cell": {"a": 5.382, "c": 18.156}, "sites": [["K", "6c", 0, 0, 0.2093], ["Ca", "3a", 0, 0, 0], ["C", "6c", 0, 0, 0.4117], ["O", "18h", 0.1378, 0.8622, 0.5875]]}}, "measured": ["Measured at an unlisted temperature: a = 5.382 Å and c = 18.156 Å (Effenberger and Langhof, Acta Crystallographica C, 1984; COD 9016684). The relaxed volume is 1.4% smaller. In the measured cell, the relaxed fractional coordinates put every atom within 0.02 Å of its measured place."], "notes_on_the_results": {"notes": ["Relaxed K₂Ca(CO₃)₂: space group R-3m, 11 atoms in the primitive cell, 13.61 Å³ per atom, 2.64 g/cm³", "Neighbours: K has 9 O (6 at 2.81 and 3 at 2.96 Å), 4 C (3 at 3.20 and 1 at 3.66 Å) and 3 K at 3.46 Å [3 more C at 3.89 Å]. Ca has 6 O at 2.30 Å [CaO₆ octahedron, angles 85 to 95°]. C has 3 O at 1.29 Å and 4 K (3 at 3.20 and 1 at 3.66 Å). O has 1 C at 1.29 Å, 1 Ca at 2.30 Å and 3 K (2 at 2.81 and 1 at 2.96 Å). The shortest K–Ca distance is 3.77 Å.", "Formation energy: −2.088 eV per atom, from bcc K (space group Im-3m), fcc Ca (space group Fm-3m), graphite (space group P6_3/mmc) and O₂ molecules.", "Magnetism: no moments survive from a start with parallel spins.", "Band gap (PBEsol): 4.42 eV, direct, at Γ."]}, "run_times": {"this_calculation": ["PBEsol single point, 2 runs (11 atoms): 3 s (108 k-points, spin-polarised) and 4 s (245 k-points) on 4 vCPUs (AMD EPYC).", "PBEsol relaxation (11 atoms, 108 k-points, 6 steps): 5 s on 4 vCPUs (AMD EPYC).", "PBEsol single point with band energies, 2 runs (11 atoms, 108 k-points): 4 s (bands at 13 k-points) and 6 s (bands at 60 k-points) on 4 vCPUs (AMD EPYC).", "Together these used 88 vCPU-seconds."]}}